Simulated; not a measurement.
{"formula": "C16H12", "space_group": "P2_1/c", "property": "spin–orbit splittings at the band edges", "method": {"name": "r²SCAN with spin–orbit coupling", "program": "dft", "known_error": "In our tests on 11 semiconductors with no atom heavier than tellurium, r²SCAN's split-off energies were typically 5% under the measured ones (in Carrier and Wei, arXiv:cond-mat/0403409), while its gaps are usually too narrow, and its spin splittings have had only one test against measurement (Sakano et al., arXiv:1205.3005)."}, "notes": ["The bands, and so the gap, were made self-consistent with spin–orbit coupling, with no atom moved.", "The crystal has an inversion, which with time reversal keeps every level twofold, so no band's spins are split.", "Coordinates of k are in the reciprocal axes of the conventional cell.", "The remaining notes are on the crystal's structure and ground state.", "In a crystal of molecules, the gap in r²SCAN+rVV10 was typically 35 to 45% narrower than by G₀W₀ in our tests."], "values": {"r²SCAN_gap_without_the_coupling_eV": 2.79, "r²SCAN_gap_with_the_coupling_eV": 2.79, "valence_top_at": "Γ", "conduction_bottom_at": "near k = (0.5, 0.33, 0)", "valence_spin_splitting_meV": 0, "valence_spin_splitting_coefficient_α_eV_Å": 0, "conduction_spin_splitting_meV": 0, "conduction_spin_splitting_coefficient_α_eV_Å": 0}, "structure": {"cell": {"a": 12.077, "b": 5.077, "c": 8.672, "beta": 101.07}, "sites": [["C", "4e", 0.0506, 0.0414, 0.0371], ["C", "4e", 0.0902, 0.2615, 0.1576], ["C", "4e", 0.1682, 0.536, 0.5426], ["C", "4e", 0.2082, 0.1604, 0.153], ["C", "4e", 0.2399, 0.7104, 0.4868], ["C", "4e", 0.3212, 0.193, 0.2146], ["C", "4e", 0.3548, 0.6773, 0.5482], ["C", "4e", 0.3944, 0.0185, 0.1586], ["H", "4e", 0.0623, 0.241, 0.2696], ["H", "4e", 0.0725, 0.037, 0.615], ["H", "4e", 0.2112, 0.6361, 0.9017], ["H", "4e", 0.3524, 0.1579, 0.8016], ["H", "4e", 0.4152, 0.6924, 0.009], ["H", "4e", 0.4845, 0.0359, 0.2023]], "relaxed_in": "r²SCAN+rVV10", "starting_structure": "a measured one from the Crystallography Open Database"}, "ground_state": {"method": "r²SCAN+rVV10", "program": "dft", "energy_above_hull_meV_per_atom": 252, "magnetic_order": "none"}, "notes_on_the_results": {"notes": ["Without the coupling, neither edge is a threefold level that lies clear of the other bands, so no split-off energy is given.", "The remaining notes are on the crystal's structure and ground state.", "Its volume ends 7% smaller than in the measured structure from which it began. The calculation leaves out thermal and zero-point expansion."]}, "run_times": {"this_property": ["r²SCAN single point, 2 runs (56 atoms): 6 s (18 k-points) and 12 s (80 k-points) on 16 vCPUs (AMD EPYC).", "r²SCAN single point with band energies, 3 runs (56 atoms, 18 k-points): from 9 s (bands at 30 k-points) to 19 s (bands at 37 k-points) on 16 vCPUs (AMD EPYC), summing to 43 s.", "r²SCAN+SOC single point with band energies (56 atoms, 18 k-points, with a search for the band edges over many further k-points): 19 s on 16 vCPUs (AMD EPYC).", "Together these used 21 vCPU-minutes."]}}